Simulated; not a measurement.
{"formula": "Hf0.25V0.75N", "space_group": "Fm-3m", "property": "random alloy", "of": {"alloy": "Hf1-xVxN", "x": 0.75}, "method": {"name": "r²SCAN on a special quasirandom cell of 64 atoms, at 0 K and without the entropy of mixing", "program": "The DFT code, and icet 4.0 for the arrangement", "known_error": "We have no test on such alloys, and in our tests on six alloys of two metals, the mixing energy missed the measured or fitted one by 17 meV per atom on average, and by 48 in Cu–Au."}, "notes": ["The cell's spins were started in the antiferromagnetic order that was found for VN. No other start was tried, so a lower state may exist, and a real alloy's spins may be disordered. The mixing energy is taken from each end member's own lowest state, which for HfN has no moments.", "In our tests on metals, r²SCAN made strong magnets' moments 14% too large on average, and gave moments to many that have no magnetic order, which can also shift a mixing energy.", "Without a U, r²SCAN's gap in a compound with moments on an open d shell can be several times too narrow, or missing.", "The distances are means over each shared site's 6 nearest atoms.", "The formation energy is relative to hcp Hf, bcc V and N₂ molecules.", "Our list of phases has no other structure of this formula, so none was compared."], "caution": "Some of these results are doubtful; see the notes after them.", "values": {"mixing_energy_meV_per_atom": -15.2, "interaction_parameter_eV_per_shared_site": -0.163, "formation_energy_eV_per_atom": -1.402, "net_spin_moment_μB_per_atom": null, "mean_sizes_of_spin_moments_in_atomic_spheres_μB": {"V": 1.25}, "density_g_per_cm3": 8.17, "volume_Å3_per_atom": 9.84, "volume_above_vegards_law_percent": 3.2, "mean_nearest_neighbour_distances_Å": {"Hf–N": 2.17, "V–N": 2.14}}, "structure": {"cell": {"a": 4.287}, "sites": [[{"Hf": 0.25, "V": 0.75}, "4a", 0, 0, 0], ["N", "4b", 0.5, 0.5, 0.5]], "relaxed_in": "r²SCAN", "starting_structure": "one between the relaxed HfN and VN, both begun in the structure of HfN, which is a measured one from the Crystallography Open Database"}, "ground_state": {"method": "r²SCAN", "program": "dft", "energy_above_hull_meV_per_atom": 94}, "notes_on_the_results": {"notes": ["By a learned potential, VN would distort in this structure and gain 23 meV per atom. Its energy and volume leave that out, while the alloy's cell was free to distort, so the mixing energy may be too low, and the departure from Vegard's law may be the distortion's.", "Among measured and predicted phases the hull is of VN (P-6m2) and HfN (P6_3/mmc), and lies 109 meV per atom below the end members in this structure, from which the mixing energy is taken.", "The mixing energy takes the end members on the cell's own k-points, and would be −15.6 meV per atom with them on their usual meshes. In our tests on small cells of metals, the k-points left errors of up to 4 meV per atom in the mixing energy.", "The cell's net moment of 0.03 μB per atom doesn't count as a value, since it depends on how this one arrangement shares the atoms between the two directions of spin.", "The structure is the supercell's average, in HfN's symmetry, and the atoms lie up to 0.19 Å from its sites. A learned potential took the relaxation's first steps, and DFT finished it.", "The HfN on the hull lies 39 meV per atom below a measured form, which is in space group Fm-3m (COD 1539063)."]}, "run_times": {"this_property": ["r²SCAN single point, 16 runs: from 1 s (2 atoms, 8×8×8 k-mesh, spin-polarised) to 68 s (2 atoms, 4,800 k-points) on 4 vCPUs, summing to 2.7 min.", "r²SCAN single point, 5 runs (spin-polarised): from 11 s (8 atoms, 3,456 k-points) to 85 min (64 atoms, 150 k-points) on 16 vCPUs (AMD EPYC), summing to 87 min.", "r²SCAN relaxation, 8 runs: from 10 s (2 atoms, 16×16×16 k-mesh, 4 steps) to 27 s (2 atoms, 23×23×23 k-mesh, spin-polarised, 5 steps) on 4 vCPUs, summing to 2.8 min.", "r²SCAN relaxation, 6 runs (spin-polarised): from 12 s (8 atoms, 600 k-points, 6 steps) to 42 min (64 atoms, 72 k-points, 6 steps) on 16 vCPUs, summing to 45 min.", "r²SCAN single point with band energies (2 atoms, 12×12×12 k-mesh, bands at 298 k-points): 5 s on 4 vCPUs (Intel Xeon).", "r²SCAN single point with band energies (4 atoms, 6,912 k-points, bands at 499 k-points, spin-polarised): 17 s on 16 vCPUs (Intel Xeon).", "r²SCAN single point with density of states (2 atoms, 18×18×18 k-mesh): 4 s on 4 vCPUs (Intel Xeon).", "r²SCAN+SOC single point with density of states (2 atoms, 18×18×18 k-mesh): 47 s on 4 vCPUs (Intel Xeon).", "The learned potential PET-OMat, first guess at the structure, which DFT may not use (2 atoms): 11 s on 4 vCPUs (Intel Xeon).", "r²SCAN relaxation, with its SCF unconverged (2 atoms, 17×17×17 k-mesh, spin-polarised, 4 steps): 34 s on 4 vCPUs (Intel Xeon).", "The learned potential PET-OMat, relaxations of the shaken end members, with the choice of their supercell (64 atoms): 28 s on 4 vCPUs (Intel Xeon).", "icet and the learned potential PET-OMat, search for a special quasirandom structure, and its relaxation to start DFT from (64 atoms): 26 s on 4 vCPUs (Intel Xeon).", "r²SCAN relaxation, unconverged, 2 runs (64 atoms, 72 k-points, spin-polarised, 6 steps): 49 to 61 min each on 16 vCPUs (AMD EPYC).", "Together these used 65 vCPU-hours.", "Of these, the runs added for a random alloy's supercell used 65 vCPU-hours.", "Its runs, timed or not, include those on its pure end members."]}}